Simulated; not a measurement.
{"formula": "BaCuP2O7", "space_group": "P-1", "property": "magnetic ordering temperature, exchange couplings and magnons", "method": {"name": "r²SCAN+U (U = 3 eV on Cu) fit to collinear orders' energies, with a classical Monte Carlo", "program": "The DFT code and UppASD 6.0.2", "known_error": "Our tests had too few crystals with such spins to give its error."}, "notes": ["The couplings are from the energies of collinear orders, with the relaxed crystal held. 18 runs were made, in cells of up to 44 atoms. The k-meshes have 16 to 36 points.", "The magnons are from linear spin-wave theory without anisotropy.", "Without a U, this fit gave KCuF₃ five times its measured temperature, so with spins on Cu its temperatures may be far too high.", "The Curie–Weiss temperature is much rougher than an ordering temperature, and can have the wrong sign where couplings compete.", "A coupling's neighbours are the number of such pairs that an atom of its first site has, on average.", "With the same couplings, quantum spins S would have mean-field and Curie–Weiss temperatures (S + 1)/S times as large as these classical ones.", "With a U the couplings and magnons may still be too strong. Classical spins order too low, which can hide that in the temperature.", "The remaining notes are on the crystal's structure and ground state.", "In our tests on ten oxides and oxychlorides of divalent Cu, the gap in r²SCAN with a U missed measured ones by 0.4 eV on average, and was from 1.0 too narrow to 0.4 too wide.", "r²SCAN+U can choose the wrong magnetic order, or give one to a crystal that really has none."], "caution": "Some of these results are doubtful; see the notes after them.", "values": {"neel_temperature_K": null, "mean_field_temperature_K": 31, "curie_weiss_temperature_K": -30, "model_keeps_the_order": true, "magnon_bandwidth_meV": 16, "fastest_magnon_speed_km_per_s": 13, "slowest_magnon_speed_km_per_s": 0.82, "mean_spins_with_what_they_induce_μB": {"Cu": 1.0}, "chief_couplings": [{"pair": "Cu–Cu", "distance_Å": 3.3, "neighbours": 1, "spins": "parallel", "J_meV": 0.07}, {"pair": "Cu–Cu", "distance_Å": 4.51, "neighbours": 1, "spins": "opposed", "J_meV": -0.01}, {"pair": "Cu–Cu", "distance_Å": 5.23, "neighbours": 2, "spins": "opposed", "J_meV": -3.95}, {"pair": "Cu–Cu", "distance_Å": 5.71, "neighbours": 1, "spins": "opposed", "J_meV": 0.01}, {"pair": "Cu–Cu", "distance_Å": 5.86, "neighbours": 1, "spins": "parallel", "J_meV": 0.03}, {"pair": "Cu–Cu", "distance_Å": 7.04, "neighbours": 1, "spins": "opposed", "J_meV": -0.04}]}, "structure": {"cell": {"a": 5.232, "b": 7.408, "c": 7.597, "alpha": 77.09, "beta": 91.39, "gamma": 84.3}, "sites": [["Ba", "2i", 0.3053, 0.2766, 0.0724], ["Cu", "2i", 0.3198, 0.1416, 0.598], ["P", "2i", 0.211, 0.6888, 0.5984], ["P", "2i", 0.1894, 0.7665, 0.217], ["O", "2i", -0.0712, 0.8815, 0.2111], ["O", "2i", -0.0633, 0.781, 0.6019], ["O", "2i", 0.2822, 0.5232, 0.7493], ["O", "2i", 0.2262, 0.6212, 0.4102], ["O", "2i", 0.2015, 0.6559, 0.0727], ["O", "2i", 0.4127, 0.8885, 0.205], ["O", "2i", 0.408, 0.8336, 0.5847]], "relaxed_in": "r²SCAN+U (U = 3 eV on Cu)", "starting_structure": "a calculated one from the Open Quantum Materials Database"}, "measured": ["The measured Néel temperature is about 0.8 K, by nuclear magnetic resonance, on a polycrystal (Nath et al., arXiv:cond-mat/0408530, 2004)."], "ground_state": {"method": "r²SCAN+U", "program": "dft", "energy_above_hull_meV_per_atom": 0, "magnetic_order": "antiferromagnetic"}, "notes_on_the_results": {"notes": ["They are fitted to E = −Σ J e·e over pairs of unit vectors, so a positive J favours parallel spins. There are 7 couplings, out to 7.0 Å, which take in those of longer bonds. Of the couplings, 1 is too small to tell from none, and taken as none. The fit misses the energies by 0.00 meV per spin, where those energies span 8.0 meV per spin.", "All of one atom's couplings add up to: Cu +8.04 meV. In such a sum each counts as positive where it favours this order. In the model, parallel spins lie 7.9 meV per spin above this order, with the structure held.", "In the model this order is stable against every small turn, so no spiral, canting or other order lies lower.", "In a classical Monte Carlo (UppASD) it orders at 5.2 K, against 31 K in mean field. Its couplings of over a twentieth of the strongest join the spins only into chains. The Monte Carlo's figure then rests on what little holds the order together, and on the shape of the sample that was simulated, so it isn't given as a value. Whether and where the real crystal orders would also depend on quantum fluctuations and on the anisotropy, which is left out.", "The remaining notes are on the crystal's structure and ground state.", "The crystal's relaxation moved far from the starting structure."]}, "run_times": {"this_property": ["r²SCAN+U single point, 18 runs (spin-polarised): from 11 s (22 atoms, 36 k-points) to 28 s (44 atoms, 24 k-points) on 16 vCPUs (AMD EPYC), summing to 6.2 min.", "UppASD, classical Heisenberg Monte Carlo temperature scan with the model's ground state and spin waves (4 spins and 14 couplings per cell, supercells of some thousands of spins): 23 s on 16 vCPUs (Intel Xeon).", "Together these used 1.7 vCPU-hours."]}}